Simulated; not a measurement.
{"formula": "Ba2ZrRuO6", "space_group": "Fm-3m", "property": "magnetic ground state among collinear orders", "method": {"name": "r²SCAN", "program": "dft", "known_error": "On oxides and halides that come out as metals without a U in our tests, it told rightly whether a magnet has a net moment or is an antiferromagnet in 25 of 44, and gave moments to 32 of 38 that have no magnetic order. Its competing phases and elements may have used any of our builds. Put on one zero, their energies agreed within 0.13 meV per atom in nine of ten, but about one magnetic run in fifty ended in another state."}, "notes": ["The moments are spins alone, and a site's is that within a sphere whose radius is about 0.4 of its atom's shortest bond. That holds only a third to three quarters of a 4d or 5d ion's spin.", "Without a U, r²SCAN can turn an insulating oxide or halide with moments into a metal.", "r²SCAN can give a metal moments that are too large, or that the real one lacks, and can choose the wrong order."], "caution": "Some of these results are doubtful; see the notes after them.", "structure": {"cell": {"a": 8.195}, "sites": [["Ba", "8c", 0.25, 0.25, 0.25], ["Zr", "4a", 0, 0, 0], ["Ru", "4b", 0.5, 0.5, 0.5], ["O", "24e", 0.2554, 0, 0]], "relaxed_in": "r²SCAN", "starting_structure": "a calculated one from the Alexandria database"}, "values": {"magnetic_order": "ferromagnetic", "kind_of_order_is_decided_in_this_method": true, "net_moment_μB_per_formula_unit": 2.0, "magnetisation_T": 0.17, "site_moments_μB": {"Ru": 1.14, "O": 0.09}, "spin_polarisation_at_fermi_level_percent": -100, "whole_band_gap_of_the_insulating_spin_eV": 2.59, "list_of_orders": [{"order": "parallel spins", "energy_meV_per_magnetic_atom": 0}, {"order": "spins opposed in 1/4 of the Ru–Ru pairs at 5.79 Å", "energy_meV_per_magnetic_atom": 34}, {"order": "spins opposed in half of the Ru–Ru pairs at 5.79 Å", "energy_meV_per_magnetic_atom": 71}, {"order": "spins opposed in 2/3 of the Ru–Ru pairs at 5.79 Å", "energy_meV_per_magnetic_atom": 155}]}, "ground_state": {"method": "r²SCAN", "program": "dft", "energy_above_hull_meV_per_atom": 0}, "notes_on_the_results": {"notes": ["By their coarse meshes of k-points, the list's energies can be several meV off.", "The polarisation is averaged over about 0.1 eV, and is negative since it favours the minority spin.", "This is the lowest state found from nine collinear starts. The list's distances and energies, per Ru, are from rougher runs with fewer k-points, on the structure relaxed from parallel spins. With the two compared states relaxed and with the full k-points, the best other state of short period (spins opposed in half of the pairs at 5.79 Å) lies 71 meV per Ru higher. An order that turns over less often, as with two layers up and two down, or unevenly, as with one spin in four, lies closer to parallel spins, at +36 meV per Ru with the full k-points, but isn't counted as the best other state. The list leaves out the state without moments, which lies at +474.", "The Ru ions lie on a symmetry axis and, by a rough count from the net moment, may have their d level partly filled. Uniform strains that split it led to no clearly lower state, but no run started from a Jahn–Teller distortion that alternates from ion to ion. So r²SCAN could have missed a gap that needs such a distortion, or an order of the orbitals or charges.", "It is a half-metal, with its gap in the majority spin.", "The ground state leaves out spin–orbit coupling, which is strong on Ru, and can change or remove the moments, and with them the order and any gap."]}}